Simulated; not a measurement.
{"property": "core-level binding energies and their shifts (XPS)", "surface": "amorphous Al₂O₃ with 7.2 OH per nm²", "species": "Zr(NEtMe)4 (tetrakis(ethylmethylamido)zirconium), after a reaction on the surface. It has become C12H33N4Zr (with H from the slab, bonded to the surface's O). Within the slab 1 Al–O and 1 O–H bonds opened.", "structure_from": "r²SCAN+rVV10 in our DFT code relaxed it, after a search with a learned potential. That search was for the whole adsorbate and met this product on the way, so other products may lie lower, and the barrier to it wasn't calculated. In that functional it lies at -2.59 eV from the clean slab and the free adsorbate.", "series": ["Core levels of the products of the adsorption of compounds of Zr on amorphous Al₂O₃ with 7.2 OH per nm², changing the ligands", "Core levels of the products of the adsorption of Zr(NEtMe)4 on hydroxylated amorphous oxides, changing the oxide"], "slab": "The slab was cut from a glass that the learned potential PET-MAD-S 1.6 quenched from the melt, and that r²SCAN+rVV10 relaxed to zero stress. Its lower part is held, and carries three split water molecules. That potential placed the water, and annealed the slab, and r²SCAN+rVV10 then chose among several forms. The cell holds 2 copies of that patch, and the counts and areas in its description are for one. Here its cell has 72 Al, 122 O, 60 H, Zr, 12 C and 4 N in all, on 2.22 nm², which makes 0.45 of the added species per nm². This is one patch of 1.1 nm² of one glass, whose sites differ from each other and from other patches'. The clean face is metastable, as a rearranged form of a slab of 111 atoms lies about 1.0 eV lower in r²SCAN+rVV10.", "definition": "A binding energy is the energy that takes one electron out of that atom's core shell, with the other electrons relaxed and the nuclei held, as in the main line of an X-ray photoelectron spectrum (XPS). It counts from the clean face's vacuum level, with the substrate's own lines held where they are on the clean face, as spectra are aligned in practice. A measured spectrum counts from the sample's Fermi level, and so lies several eV lower, so it's the distances between the lines here, the substrate's included, that compare with one. A shift is this line less the other, so that a positive one is a higher binding energy. Its initial-state part is the change in the depth of the shell's Kohn–Sham level without a hole, and its final-state part is the rest, which is negative where the hole is better screened. Satellites, multiplets and vibrations are left out.", "method": "Plane-wave PAW DFT in VASP 6.6.1, in r²SCAN, HSE06 and PBEsol, all on that one structure, with a cutoff of 450 eV, real-space projectors, Gaussian smearing of 0.05 eV, the Γ point, and the Coulomb kernel cut off across the vacuum. The PAW files are Al_GW, O, H, Zr_sv, C and N_GW. Each energy is the difference of two self-consistent total energies, with and without the hole (ΔSCF). The hole is spherical and has no spin, and the rest of the core is frozen. The runs have no spin. The electron leaves the slab. Our own classical correction turns the thin slab, with a hole in every cell, into a thick solid with one hole. It treats the hole as a charge in a layered dielectric (after Komsa and Pasquarello, Phys. Rev. Lett. 110, 095505, 2013), whose permittivity is the slab's own answer to a field in r²SCAN. With a hole the bands' fillings are held, with few or no empty bands, so VASP's warnings of too few bands and of their order are expected. The energy is minimised until a step gains under 3 meV, or for at most 16 steps (twice, if those still gain over 30), in PBEsol from the ground state's orbitals, and then in each other functional from the last one's. That aims at the state which grows out of the ground state, though where the hole pulls an empty level down, electrons can drift into it. Charges are Bader's, from critic2, and count the hole's own. They're only a rough guide to a shift, since a hole makes its atom's basin swell, and the border between two atoms of one element moves easily. So a species' gain of Bader electrons overstates what the hole draws from the slab, most of all where its atom is bonded to the surface. A bond here is a distance within about 0.4 Å of the sum of two covalent radii.", "scale": "The calculation gives only differences, so each functional is made to match one measured line of each element, which no shift depends on: Zr 3d5/2 at 178.8 eV from the Fermi level in zirconium (as given by the X-Ray Data Booklet), with HSE06 made to match r²SCAN on ZrCl4 gas instead; N 1s at 405.52 eV in NH3 gas (as given by Jana and Herbert, 2023); C 1s at 290.84 eV in CH4 gas (as given by Wang and Chong, 2025); O 1s at 539.9 eV in H2O gas (as given by Ozaki et al., 2016); Al 2p3/2 at 72.7 eV from the Fermi level in aluminium (as given by Preobrajenski et al., 2021), with HSE06 made to match r²SCAN on AlCl3 gas instead. ", "known_errors": "Our lab check was on OH, water and small molecules on oxides, half of them on TiO₂. r²SCAN missed 14 measured shifts between two lines of one element in one sample by 0.30 eV on average, or 11% of their mean size (HSE06 by 0.31 eV and PBEsol by 0.29 eV), and by 1.1 at most, and had the right sign in 14 of the 14 of 0.2 eV or more. It missed 4 distances between lines of unlike elements by 0.34 eV on average, or 0.16% (HSE06 by 0.26 eV and PBEsol by 0.53 eV), and by 0.5 at most. That met our own marks. It had no case like this one, with such a species on this sort of substrate, so these values' errors may be larger. A transition metal's own line in a compound is less sure: r²SCAN missed 6 measured shifts of Ti, Cr, Fe and Co between gases by 0.45 eV on average, or 18% (HSE06 by 0.30 eV). The scale of Zr and Al is set in a metallic crystal, and carries over to other materials less well. On such scales r²SCAN's binding energies of gases were off from measurements by -0.1 to +0.1 eV for Sn, -1.2 to -0.3 eV for Ti, -1.1 to -0.3 eV for Cr, +0.3 to +0.4 eV for Fe and +0.2 to +0.9 eV for Co (at most 0.3%), and no other element was tested. A distance between such a line and another element's has that error too, and shifts between like compounds should be surer. On the molecules by which we chose the PAW files, r²SCAN's shifts differed on average from those of all-electron PySCF, whose whole core relaxes, by 0.05 eV for Zr (2%; 4 molecules; 0.05 eV in the final-state part alone), 0.04 eV for N (1%; 8 molecules; 0.02 eV in the final-state part alone), 0.05 eV for C (1%; 10 molecules; 0.03 eV in the final-state part alone), 0.03 eV for O (2%; 8 molecules; 0.05 eV in the final-state part alone) and 0.15 eV for Al (6%; 6 molecules; 0.09 eV in the final-state part alone). In tests on a few insulators and semiconductors, a line moved by 0.03 eV on average and 0.16 at most with the holes twice as far apart, at the same coverage (21 holes, in PBEsol); by 0.03 eV on average and 0.10 at most with a thicker slab (9 holes, in PBEsol); by 0.01 eV on average and 0.08 at most with a finer k-mesh (15 holes, in PBEsol); by 0.03 eV on average and 0.13 at most with a cutoff of 600 eV and exact projectors (9 holes, in r²SCAN). Between our thin slabs of one compound, the distance of the substrate's own lines from each other varies by up to about 0.4 eV (0.7 in SrTiO₃). No shift of a surface species from a free molecule was checked against measurements, and such a one also has the error of the face's vacuum level. The lines are for this coverage, and include the field of the species in the other cells. In three PBEsol tests outside metals, a quarter of the coverage moved a line by 0.14 to 0.37 eV, or 14 to 27% of the species' change to the vacuum level. A line also depends on its structure: bonds 0.02 Å shorter moved one molecule's Hf 4f by 0.22 eV.", "substrate": {"about": "Its own lines are of a hole on one atom near the clean slab's middle, which is only 5 Å under its outermost atoms, moved by their initial-state shifts to the mean of that element's atoms there.", "binding_energy_eV": {"Al 2p3/2": {"r²SCAN": 79.2, "HSE06": 79.16, "PBEsol": 78.93}, "O 1s": {"r²SCAN": 536.03, "HSE06": 535.99, "PBEsol": 536.04}}, "standard_deviation_of_those_atoms'_levels_in_r²SCAN_eV": {"Al": 0.38, "O": 0.44}, "electronic_permittivity_in_the_slab's_middle_in_r²SCAN": 2.8, "change_of_the_vacuum_level_from_the_clean_face's_in_r²SCAN_eV": -0.51}, "lines": [{"line": "Zr 3d5/2", "atom": "Zr1", "which_is": "Zr in C12H33N4Zr, bonded to 4 N, and to O of the surface", "atoms_like_it_with_itself": 1, "bond_lengths_ang": {"N": [2.04, 2.06, 2.08, 2.38], "surface O": [2.24]}, "height_over_the_clean_face's_outermost_heavy_atom_ang": 1.6, "binding_energy_eV": {"r²SCAN": 185.76, "HSE06": 185.77, "PBEsol": 185.4}, "shifts": [{"from": "free Zr(NEtMe)4's Zr bonded to 4 N", "eV": {"r²SCAN": 0.61, "HSE06": 0.62, "PBEsol": 0.53}, "initial-state_part_in_r²SCAN_eV": 1.15, "final-state_part_in_r²SCAN_eV": -0.54}], "in_r²SCAN": {"bader_charge_without_and_with_the_hole_e": [2.4, 2.31], "species'_gain_of_bader_electrons_with_the_hole": 0.12, "correction_for_the_hole's_images_already_included_eV": 2.01}}, {"line": "N 1s", "atom": "N2", "which_is": "N in C12H33N4Zr, bonded to H, 2 C and Zr", "atoms_like_it_with_itself": 1, "bond_lengths_ang": {"H": [1.04], "C": [1.48, 1.48], "Zr": [2.38]}, "hydrogen_bonds": ["donated to O, 1.83 Å from the H"], "height_over_the_clean_face's_outermost_heavy_atom_ang": 0.3, "binding_energy_eV": {"r²SCAN": 404.64, "HSE06": 404.77, "PBEsol": 404.65}, "shifts": [{"from": "free Zr(NEtMe)4's N bonded to 2 C and Zr", "eV": {"r²SCAN": 1.99, "HSE06": 2.1, "PBEsol": 1.82}, "initial-state_part_in_r²SCAN_eV": 2.17, "final-state_part_in_r²SCAN_eV": -0.18}], "in_r²SCAN": {"bader_charge_without_and_with_the_hole_e": [-1.26, -1.22], "species'_gain_of_bader_electrons_with_the_hole": 0.1, "correction_for_the_hole's_images_already_included_eV": 1.88}}, {"line": "C 1s", "atom": "C3", "which_is": "C in C12H33N4Zr, bonded to 3 H and N", "atoms_like_it_with_itself": 4, "bond_lengths_ang": {"H": [1.1, 1.1, 1.1], "N": [1.45]}, "height_over_the_clean_face's_outermost_heavy_atom_ang": 3.6, "binding_energy_eV": {"r²SCAN": 290.84, "HSE06": 290.86, "PBEsol": 290.78}, "shifts": [{"from": "free Zr(NEtMe)4's C bonded to 3 H and N (the mean of 4 such atoms, at 290.77 eV in r²SCAN, which lie from 290.72 to 290.89)", "eV": {"r²SCAN": 0.07, "HSE06": 0.06, "PBEsol": 0.03}, "initial-state_part_in_r²SCAN_eV": 0.61, "final-state_part_in_r²SCAN_eV": -0.54}], "in_r²SCAN": {"bader_charge_without_and_with_the_hole_e": [0.36, -0.75], "species'_gain_of_bader_electrons_with_the_hole": 0.07, "range_of_the_like_atoms'_initial-state_shifts_from_this_one_eV": [-0.05, 0.18], "correction_for_the_hole's_images_already_included_eV": 2.08}}, {"line": "N 1s", "atom": "N4", "which_is": "N in C12H33N4Zr, bonded to 2 C and Zr", "atoms_like_it_with_itself": 3, "bond_lengths_ang": {"C": [1.46, 1.46], "Zr": [2.06]}, "height_over_the_clean_face's_outermost_heavy_atom_ang": 2.1, "binding_energy_eV": {"r²SCAN": 402.87, "HSE06": 402.9, "PBEsol": 402.99}, "shifts": [{"from": "free Zr(NEtMe)4's N bonded to 2 C and Zr", "eV": {"r²SCAN": 0.22, "HSE06": 0.23, "PBEsol": 0.16}, "initial-state_part_in_r²SCAN_eV": 0.83, "final-state_part_in_r²SCAN_eV": -0.61}], "in_r²SCAN": {"bader_charge_without_and_with_the_hole_e": [-1.3, -1.21], "species'_gain_of_bader_electrons_with_the_hole": 0.06, "range_of_the_like_atoms'_initial-state_shifts_from_this_one_eV": [-0.22, 0.01], "correction_for_the_hole's_images_already_included_eV": 2.0}}, {"line": "C 1s", "atom": "C5", "which_is": "C in C12H33N4Zr, bonded to 2 H, N and C", "atoms_like_it_with_itself": 4, "bond_lengths_ang": {"H": [1.09, 1.1], "N": [1.46], "C": [1.53]}, "height_over_the_clean_face's_outermost_heavy_atom_ang": 3.3, "binding_energy_eV": {"r²SCAN": 290.81, "HSE06": 290.85, "PBEsol": 290.78}, "shifts": [{"from": "free Zr(NEtMe)4's C bonded to 2 H, N and C", "eV": {"r²SCAN": 0.03, "HSE06": 0.03, "PBEsol": -0.01}, "initial-state_part_in_r²SCAN_eV": 0.61, "final-state_part_in_r²SCAN_eV": -0.58}], "in_r²SCAN": {"bader_charge_without_and_with_the_hole_e": [0.46, -0.7], "species'_gain_of_bader_electrons_with_the_hole": 0.06, "range_of_the_like_atoms'_initial-state_shifts_from_this_one_eV": [-0.06, 0.41], "correction_for_the_hole's_images_already_included_eV": 2.05}}, {"line": "C 1s", "atom": "C6", "which_is": "C in C12H33N4Zr, bonded to 3 H and C", "atoms_like_it_with_itself": 3, "bond_lengths_ang": {"H": [1.09, 1.09, 1.09], "C": [1.52]}, "height_over_the_clean_face's_outermost_heavy_atom_ang": 3.3, "binding_energy_eV": {"r²SCAN": 290.26, "HSE06": 290.27, "PBEsol": 290.22}, "shifts": [{"from": "free Zr(NEtMe)4's C bonded to 3 H and C", "eV": {"r²SCAN": 0.17, "HSE06": 0.17, "PBEsol": 0.13}, "initial-state_part_in_r²SCAN_eV": 0.65, "final-state_part_in_r²SCAN_eV": -0.48}], "in_r²SCAN": {"bader_charge_without_and_with_the_hole_e": [0.1, -1.07], "species'_gain_of_bader_electrons_with_the_hole": 0.04, "range_of_the_like_atoms'_initial-state_shifts_from_this_one_eV": [-0.08, 0.07], "correction_for_the_hole's_images_already_included_eV": 2.07}}, {"line": "C 1s", "atom": "C7", "which_is": "C in C12H33N4Zr, bonded to 3 H and C", "atoms_like_it_with_itself": 1, "bond_lengths_ang": {"H": [1.09, 1.09, 1.09], "C": [1.51]}, "height_over_the_clean_face's_outermost_heavy_atom_ang": 1.1, "binding_energy_eV": {"r²SCAN": 290.51, "HSE06": 290.54, "PBEsol": 290.44}, "shifts": [{"from": "free Zr(NEtMe)4's C bonded to 3 H and C", "eV": {"r²SCAN": 0.42, "HSE06": 0.44, "PBEsol": 0.35}, "initial-state_part_in_r²SCAN_eV": 1.17, "final-state_part_in_r²SCAN_eV": -0.75}], "in_r²SCAN": {"bader_charge_without_and_with_the_hole_e": [-0.02, -1.13], "species'_gain_of_bader_electrons_with_the_hole": 0.07, "correction_for_the_hole's_images_already_included_eV": 1.92}}, {"line": "O 1s", "atom": "O8", "which_is": "surface O bonded to H and Al, and to Zr of the species", "atoms_like_it_with_itself": 1, "bond_lengths_ang": {"H": [0.96], "Al": [1.91], "species Zr": [2.24]}, "height_over_the_clean_face's_outermost_heavy_atom_ang": -0.5, "binding_energy_eV": {"r²SCAN": 536.92, "HSE06": 536.92, "PBEsol": 536.88}, "shifts": [{"from": "the substrate's own line", "eV": {"r²SCAN": 0.89, "HSE06": 0.93, "PBEsol": 0.84}, "initial-state_part_in_r²SCAN_eV": 0.64, "final-state_part_in_r²SCAN_eV": 0.25}], "in_r²SCAN": {"bader_charge_without_and_with_the_hole_e": [-1.43, -0.9], "correction_for_the_hole's_images_already_included_eV": 1.86}}, {"line": "Al 2p3/2", "atom": "Al9", "which_is": "surface Al bonded to 4 O", "atoms_like_it_with_itself": 1, "bond_lengths_ang": {"O": [1.74, 1.78, 1.79, 1.81]}, "height_over_the_clean_face's_outermost_heavy_atom_ang": -3.0, "binding_energy_eV": {"r²SCAN": 79.28, "HSE06": 79.25, "PBEsol": 79.07}, "shifts": [{"from": "the substrate's own line", "eV": {"r²SCAN": 0.09, "HSE06": 0.1, "PBEsol": 0.13}, "initial-state_part_in_r²SCAN_eV": -0.02, "final-state_part_in_r²SCAN_eV": 0.11}], "in_r²SCAN": {"bader_charge_without_and_with_the_hole_e": [2.48, 2.94], "correction_for_the_hole's_images_already_included_eV": 1.69}}, {"line": "O 1s", "atom": "O10", "which_is": "surface O bonded to 2 Al", "atoms_like_it_with_itself": 1, "bond_lengths_ang": {"Al": [1.7, 1.72]}, "height_over_the_clean_face's_outermost_heavy_atom_ang": -4.9, "binding_energy_eV": {"r²SCAN": 534.58, "HSE06": 534.52, "PBEsol": 534.65}, "shifts": [{"from": "the substrate's own line", "eV": {"r²SCAN": -1.45, "HSE06": -1.47, "PBEsol": -1.39}, "initial-state_part_in_r²SCAN_eV": -1.33, "final-state_part_in_r²SCAN_eV": -0.12}], "in_r²SCAN": {"bader_charge_without_and_with_the_hole_e": [-1.64, -0.91], "correction_for_the_hole's_images_already_included_eV": 1.63}}, {"line": "O 1s", "atom": "O11", "which_is": "surface O bonded to 2 Al", "atoms_like_it_with_itself": 1, "bond_lengths_ang": {"Al": [1.74, 1.77]}, "hydrogen_bonds": ["accepted from N, 1.83 Å from the H"], "height_over_the_clean_face's_outermost_heavy_atom_ang": -2.3, "binding_energy_eV": {"r²SCAN": 535.29, "HSE06": 535.23, "PBEsol": 535.37}, "shifts": [{"from": "the substrate's own line", "eV": {"r²SCAN": -0.74, "HSE06": -0.76, "PBEsol": -0.67}, "initial-state_part_in_r²SCAN_eV": -0.53, "final-state_part_in_r²SCAN_eV": -0.21}], "in_r²SCAN": {"bader_charge_without_and_with_the_hole_e": [-1.62, -0.91], "correction_for_the_hole's_images_already_included_eV": 1.73}}], "agreement_of_the_functionals": {"shifts_whose_sign_they_agree_on": 8, "shifts_whose_sign_they_disagree_on": 0, "other_shifts_within_0.1_eV_of_zero_in_one_or_more": 3, "their_mean_span": "0.09 eV, or 14% of the shifts' mean size"}, "clean_face's_top_atoms'_binding_energies_in_r²SCAN_eV": ["O bonded to H and 2 Al, 1.3 Å deep: 537.32", "O bonded to H and 2 Al, 2.4 Å deep: 537.54", "Al bonded to 5 O, 1.4 Å deep: 79.40", "Al bonded to 5 O, 3.2 Å deep: 79.84", "O bonded to H and Al, 0.0 Å deep: 536.31", "O bonded to H and Al, 0.5 Å deep: 537.19", "O bonded to H and 3 Al, 2.9 Å deep: 537.35", "Al bonded to 6 O, 2.8 Å deep: 79.67", "O bonded to 3 Al, 2.8 Å deep: 535.97", "O bonded to 3 Al, 2.8 Å deep: 536.76", "Al bonded to 4 O, 3.0 Å deep: 79.31", "O bonded to 2 Al, 2.5 Å deep: 535.84"], "structure": {"about": "In Å, with z along the outward normal. The atoms with lines are numbered, and the rest of the species and the slab's nearest atoms follow.", "cell_ang": [[14.947, 0.0, 0.0], [-0.473, 14.837, 0.0], [0.0, 0.0, 28.0]], "atoms": ["Zr1 0.00 0.00 0.00", "N2 1.42 -1.33 -1.37", "C3 2.03 -1.23 1.96", "N4 0.75 1.86 0.46", "C5 1.56 2.19 1.63", "C6 -2.55 1.88 1.64", "C7 0.71 -3.55 -0.55", "O8 -0.51 0.48 -2.12", "Al9 0.02 -2.70 -4.66", "O10 -1.41 -4.45 -6.50", "O11 0.41 -1.15 -3.99", "H 0.86 -1.40 -2.24", "C 3.00 2.56 1.30", "C 0.44 3.05 -0.32", "H 3.50 1.73 0.78", "H 3.06 3.45 0.67", "H 3.57 2.76 2.21", "H 1.09 3.03 2.17", "H 1.55 1.34 2.31", "H -0.29 2.83 -1.11", "H 0.00 3.83 0.31", "H 1.32 3.49 -0.80", "C -0.22 -1.00 4.04", "C -0.21 -1.70 2.68", "N 0.62 -1.04 1.69", "H -0.57 0.03 3.94", "H 0.77 -0.98 4.49", "H -0.89 -1.52 4.74", "H 0.12 -2.74 2.82", "H -1.24 -1.74 2.30", "H 2.34 -0.77 2.91", "H 2.65 -0.76 1.18", "H 2.31 -2.29 2.01", "C -3.06 0.59 1.01", "N -2.01 -0.13 0.33", "C -2.49 -1.31 -0.35", "H -2.18 2.57 0.87", "H -1.74 1.68 2.33", "H -3.36 2.38 2.18", "H -3.50 -0.05 1.79", "H -3.88 0.82 0.31", "H -1.68 -1.85 -0.87", "H -3.23 -1.08 -1.14", "H -2.95 -2.04 0.34", "C 1.87 -2.70 -1.03", "C 2.59 -0.53 -1.80", "H 1.03 -4.59 -0.43", "H -0.12 -3.51 -1.25", "H 0.34 -3.20 0.42", "H 2.33 -3.14 -1.92", "H 2.64 -2.63 -0.27", "H 3.14 -1.06 -2.58", "H 3.28 -0.37 -0.98", "H 2.27 0.43 -2.20", "H -1.39 0.86 -2.03", "Al -1.15 -2.96 -7.27", "Al -0.92 -6.05 -6.88", "Al -0.22 0.51 -4.01", "O 1.31 -3.90 -4.40", "O -1.62 -3.24 -4.18", "O 0.21 -2.19 -6.39", "H -0.05 -5.28 -2.04", "H 0.87 2.14 -2.75", "H 3.65 2.68 -1.33", "H 2.44 4.40 -2.62", "O 5.60 -0.60 -1.59", "Al 1.38 -0.70 -6.20", "O -0.07 0.49 -5.90", "O 1.62 4.77 -3.01", "O -1.99 1.28 -4.06", "O -0.65 -5.57 -2.72", "O 0.82 2.05 -3.71", "H 4.94 -2.18 -4.26", "O -2.65 -2.01 -6.76", "O -2.42 -7.04 -6.73", "O -0.97 -3.17 -8.96", "O 0.32 -6.54 -5.75", "Al -3.04 -2.61 -5.11"]}, "run_times": ["the ground state of a slab in VASP, in PBEsol and then r²SCAN and then HSE06, with its answer to a field (271 atoms): 4,292 s on 16 vCPUs (Intel Xeon).", "a core hole of a slab in VASP, in PBEsol and then r²SCAN and then HSE06, 11 runs (271 atoms): 3,021 to 6,076 s each on 16 vCPUs (AMD EPYC, Intel Xeon)."]}